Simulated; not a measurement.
{"formula": "TlSbSeS", "space_group": "P-1", "property": "band gap", "method": {"name": "HSE06, without phonons or spin–orbit coupling, but for the values that name the coupling", "program": "dft", "known_error": "In our tests on 150 semiconductors to which it gave 1 to 4 eV, HSE06 missed the measured gap by 0.3 eV on average, and was up to about 1 eV too narrow in ionic ones."}, "notes": ["HSE06's band edges were sought on its k-mesh, at points where the ground state's bands lie at or near their edges, and where its own levels pointed to a narrower gap. So a place that symmetry doesn't fix is usually taken from those bands, and is only rough.", "The change that spin–orbit coupling makes to the gap is from HSE06 made self-consistent with it.", "In our tests on 16 gaps under 4 eV, HSE06 with the coupling was 0.2 eV narrower than measured on average, and it can be 1 eV narrower in an ionic crystal.", "Coordinates of k are in the reciprocal axes of the conventional cell."], "structure": {"cell": {"a": 6.14, "b": 6.333, "c": 7.06, "alpha": 72.11, "beta": 59.8, "gamma": 81.96}, "sites": [["Tl", "2i", 0.1156, 0.3692, 0.2161], ["Sb", "2i", 0.3737, 0.0979, 0.7585], ["Se", "2i", 0.2147, 0.839, 0.2501], ["S", "2i", 0.4432, 0.733, 0.6814]], "relaxed_in": "r²SCAN+rVV10", "starting_structure": "a calculated one, made by putting other elements into a structure from the Materials Project or the Crystallography Open Database and relaxing it with the learned potential PET-OMat"}, "values": {"band_gap_eV": 1.23, "gap_type": "indirect", "valence_top_at": "zone-boundary point k = (0.5, 0.5, 0.5)", "conduction_bottom_at": "near k = (0.52, 0.36, 0.29)", "least_direct_gap_eV": 1.43, "least_direct_gap_at": "zone-boundary point k = (0.5, 0.5, 0.5)", "band_gap_with_spin_orbit_eV": 1.18, "least_direct_gap_with_spin_orbit_eV": 1.39}, "ground_state": {"method": "r²SCAN+rVV10", "program": "dft", "energy_above_hull_meV_per_atom": 15, "band_gap_eV": 0.95, "band_gap_with_spin_orbit_eV": 0.9, "magnetic_order": "none"}, "notes_on_the_results": {"notes": ["At their nearest, the two edges' k-points lie 0.24 Å⁻¹ apart."]}, "run_times": {"this_property": ["HSE06 single point with band energies (8 atoms, 80 k-points, bands at 7 k-points): 28 s on 16 vCPUs (Intel Xeon 6975P-C).", "HSE06 single point with band energies (8 atoms, 3×3×3 k-mesh, bands at 2 k-points): 9 s on 16 vCPUs (AMD EPYC).", "HSE06+SOC single point with band energies (8 atoms, 3×3×3 k-mesh, bands at 2 k-points): 2.4 min on 16 vCPUs (Intel Xeon).", "Together these used 49 vCPU-minutes."]}}